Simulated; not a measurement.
{"material": "amorphous SiO₂/largely crystalline HfO₂ with an oxide layer of 50% La and 50% Nb, at 10.9×10¹⁴ cations/cm²", "family": "thinner and thicker dipole layers between amorphous silica and largely crystalline hafnia", "design": {"dopant": "La", "codopant": "Nb", "share": 50, "cations": 12}, "added_cations_1e14_per_cm2": {"La": 5.44, "Nb": 5.44}, "method": "Learned potentials made this structure. NEP89 quenched the two films, and PET-MAD relaxed them, and then, with every mass set to 25 u, melted the middle of the stack at 5000 K, held it at 3200 K for 4.5 ps, cooled it to 1400 K in 9 ps and then to 100 K, and relaxed it. r²SCAN at 500 eV (PAW, Γ point, dipole correction) then relaxed it for up to 12 steps, towards 0.12 eV/Å. Atoms tagged 0 stayed where the potentials put them, and those tagged 2 moved as one body. The undoped stacks' and crystalline oxides' values were calculated beforehand in the DFT code, with the same PAW files. A threshold shift is the vacuum step of a blank, which is the same stack with a layer of HfO₂, less this stack's. The blank's layer has as many cations as this one. What HSE06 adds to the blank is taken from a blank with eight. No cell was tested for whether bonds still join the silica to the hafnia.", "check_against_measurements": "At this dose the method failed its check. With La, Al and Y, mean shifts from the blank were 0.37 V off, where predicting no shift gives 0.29, though the three came out in the measured order. From the stack with no layer, which wasn't the check's zero, they were 0.20 V off. The measured values were interpolated or scaled from other doses, and the other elements and quantities are unchecked at this one. Measured with La alone, in other stacks: −55 mV for each 10¹⁴/cm² (Suarez-Segovia et al., IEEE Electron Device Letters), and −0.35 V from a cap of unknown dose (Sato et al., VLSI Symposium 2008). No measured shift was compared for Nb.", "limits": "There is no silicon channel, gate metal or fixed charge, and the layer was put at the interface by hand. The potentials have no explicit long-range electrostatics. PET-MAD's energies favour large dipoles more than r²SCAN's do, so it probably exaggerates differences between layers. The slab's free faces can set its gap. The melt's height is fixed by an assumed volume for each oxide, which the added thickness mostly repeats.", "note": "This is one small glass. Its step scatters from glass to glass by 0.6 to 1.2 V, depending on the layer, so only the mean of many is a prediction. A state's shares are as the DFT code divides it among the atoms, and another division would give other shares.", "zero_of_the_shifts": "The blank only adds HfO₂ to HfO₂, which should shift nothing, yet its vacuum step lies 0.41 ± 0.05 V from that of the stack with no layer, for an unknown cause. So the zero of these shifts is unsure by about that much, and those from the blank were mostly more negative than the measured ones.", "threshold_shift_of_all_cells_V": {"mean": -0.447, "standard_error": 0.075, "cells": 128, "mean_from_the_stack_with_no_layer": -0.037}, "r2SCAN": {"vacuum_step_hafnia_less_silica_eV": -1.132, "slab_gap_eV": 3.238, "highest_filled_state_shares": {"O": 0.95, "Si": 0.0, "Hf": 0.05, "Nb": 0.0, "La": 0.0}, "lowest_empty_state_shares": {"O": 0.31, "Si": 0.0, "Hf": 0.01, "Nb": 0.64, "La": 0.03}, "threshold_shift_V": -0.541, "largest_force_left_eV_per_angstrom": 0.105, "dopants": {"La": {"effective_coordination_number": 5.13, "oxygen_bond_angstrom": 2.448, "share_of_its_oxygens_on_Si": 0.33, "share_of_its_oxygens_on_Hf": 0.22}, "Nb": {"effective_coordination_number": 4.79, "oxygen_bond_angstrom": 1.935, "share_of_its_oxygens_on_Si": 0.23, "share_of_its_oxygens_on_Hf": 0.31}}, "Si_O_Si_bridges": 42, "oxygens_on_one_Si": 12, "O_O_bonds": 0}, "structure_from_the_learned_potentials": {"cell_angstrom": [10.5, 10.5, 31.0], "elements": "O O O O O Si Si O Si Si Si Si O O O O O O Si O O O Si O Si Si O Si Si O O O O O O Si O O O O Si O O O O Si Si Si O O O Si Si Si O O O O O O O Si O O O Si O O Si Si O O Hf O O O Hf Hf O O O O Hf O O Hf O O Hf O Hf O O O Hf O O O O O Hf Hf O O O O O O O Hf O O O O O O O Hf Hf Hf Hf O O O O O Hf O O Hf Hf O O Hf Hf O O Hf Hf O Hf Hf O O O Nb Nb O La O O La O La O O O O O O O La Nb La O O Nb O O O Nb O O O Nb O O La O O", "tags": "000111011101001011000011101100111010001100010100101011000010011110001111122112112121112111222211122221122222211211121122211122222212112112111221111111111111111111111111111111111111", "positions_angstrom": [[0.65, 7.372, 8.586], [7.923, 1.244, 8.815], [8.606, 9.774, 5.802], [0.822, 4.934, 10.006], [3.595, 8.857, 15.034], [7.915, 6.609, 9.935], [7.054, 9.508, 6.244], [6.629, 6.639, 10.888], [8.198, 2.799, 9.163], [4.046, 4.019, 12.283], [3.577, 5.791, 7.177], [3.089, 8.234, 11.395], [9.646, 9.429, 8.109], [1.666, 3.479, 5.25], [8.902, 7.872, 10.096], [0.365, 2.667, 7.348], [1.061, 5.82, 14.108], [2.332, 8.415, 12.836], [6.63, 6.561, 6.98], [2.725, 1.775, 6.871], [2.504, 6.864, 6.578], [7.392, 6.573, 8.424], [2.575, 9.578, 13.965], [1.448, 1.112, 11.493], [6.215, 2.06, 11.081], [6.426, 0.661, 8.552], [5.759, 0.834, 10.054], [10.007, 4.37, 10.707], [10.016, 9.482, 6.541], [9.395, 3.806, 5.477], [9.57, 2.964, 10.023], [8.767, 5.332, 10.377], [5.544, 6.773, 15.992], [0.58, 0.2, 6.358], [4.995, 2.772, 11.859], [1.262, 1.297, 7.361], [8.175, 3.65, 7.79], [7.003, 2.709, 5.551], [6.941, 3.185, 10.148], [3.126, 4.322, 10.986], [0.353, 3.848, 6.201], [1.536, 0.612, 8.79], [5.041, 6.431, 7.268], [1.084, 10.067, 14.352], [3.737, 4.37, 6.431], [5.665, 6.79, 12.145], [5.783, 1.675, 5.86], [3.136, 2.977, 5.866], [7.283, 1.586, 12.229], [4.432, 2.27, 5.133], [6.401, 1.684, 14.848], [7.929, 3.869, 6.204], [2.344, 5.42, 10.103], [1.58, 0.034, 10.324], [6.676, 9.743, 7.817], [6.801, 7.912, 6.075], [5.627, 1.62, 7.494], [6.175, 0.134, 5.418], [4.862, 5.428, 12.576], [0.434, 5.36, 6.818], [0.163, 8.031, 6.125], [10.171, 8.494, 9.313], [0.394, 9.396, 10.429], [3.195, 3.689, 13.605], [5.872, 9.533, 16.323], [0.928, 6.899, 7.031], [2.892, 5.455, 8.608], [7.207, 5.324, 6.093], [7.371, 0.954, 13.727], [10.2, 5.008, 13.807], [2.485, 6.883, 10.771], [10.282, 4.276, 12.303], [10.185, 2.468, 20.482], [1.482, 0.104, 23.854], [10.226, 8.209, 25.864], [6.717, 6.458, 22.14], [6.716, 7.791, 20.578], [3.229, 1.52, 24.338], [1.496, 6.424, 20.329], [10.286, 1.24, 22.164], [6.73, 0.15, 25.809], [1.543, 1.09, 20.089], [10.227, 6.769, 24.341], [8.468, 8.803, 20.35], [1.478, 3.594, 20.27], [8.452, 4.975, 21.745], [4.978, 7.883, 24.051], [1.361, 8.841, 19.796], [1.475, 10.376, 21.701], [4.906, 1.046, 20.149], [4.978, 9.356, 25.439], [8.489, 5.355, 23.855], [3.228, 0.151, 25.81], [8.475, 7.881, 24.053], [3.251, 2.525, 20.505], [3.219, 1.239, 22.172], [8.432, 6.289, 20.108], [6.724, 8.209, 25.867], [4.978, 2.635, 24.047], [6.73, 5.4, 25.81], [4.978, 4.106, 25.438], [1.478, 5.012, 21.76], [6.703, 9.226, 22.058], [10.231, 5.4, 25.814], [3.228, 5.401, 25.812], [3.229, 8.211, 25.865], [8.489, 0.103, 23.855], [1.481, 5.353, 23.855], [10.23, 0.149, 25.812], [10.216, 7.678, 20.561], [8.499, 3.614, 20.143], [8.479, 2.632, 24.052], [3.32, 6.493, 22.164], [10.334, 9.207, 21.923], [10.145, 6.455, 22.18], [1.478, 7.882, 24.054], [3.11, 9.186, 21.809], [3.191, 7.643, 20.456], [3.227, 6.771, 24.34], [6.726, 6.77, 24.341], [1.479, 9.356, 25.44], [4.914, 6.337, 20.076], [4.975, 3.599, 20.143], [9.203, 4.803, 17.49], [4.983, 0.108, 23.854], [10.23, 2.959, 25.862], [8.479, 9.355, 25.44], [6.727, 2.96, 25.863], [1.481, 2.632, 24.05], [1.481, 4.105, 25.439], [8.473, 10.319, 21.756], [3.231, 2.96, 25.864], [6.666, 7.657, 18.486], [5.005, 5.02, 21.702], [6.728, 1.522, 24.339], [10.198, 3.935, 21.99], [6.731, 3.916, 21.904], [8.482, 4.105, 25.439], [4.979, 10.349, 21.784], [6.676, 1.235, 22.115], [6.78, 2.432, 20.283], [10.23, 1.519, 24.338], [4.98, 5.356, 23.853], [3.264, 3.961, 21.998], [10.072, 3.676, 14.723], [0.858, 8.728, 17.742], [8.31, 6.225, 18.088], [2.205, 10.227, 17.69], [1.439, 2.059, 13.568], [8.934, 6.044, 13.944], [3.882, 5.201, 17.151], [5.28, 3.181, 16.814], [8.501, 1.113, 20.261], [9.631, 9.049, 14.862], [8.869, 0.758, 14.341], [4.642, 7.98, 11.78], [8.277, 7.163, 16.289], [2.923, 9.566, 10.501], [1.247, 7.751, 16.256], [1.157, 1.95, 16.077], [3.159, 2.396, 18.33], [4.682, 10.15, 18.179], [1.591, 1.547, 17.791], [9.04, 2.657, 16.458], [6.692, 2.182, 18.209], [10.017, 7.462, 18.459], [5.07, 6.496, 17.862], [6.61, 5.196, 17.996], [6.509, 7.129, 13.478], [10.386, 2.19, 18.369], [5.107, 10.453, 14.968], [7.019, 4.443, 15.328], [4.304, 1.092, 16.245], [10.096, 9.814, 16.982], [7.22, 6.2, 14.998], [3.662, 7.788, 18.29], [6.591, 10.014, 13.705], [2.937, 6.43, 15.099], [4.998, 8.913, 20.26], [3.472, 0.39, 13.636]]}, "structure_after_r2SCAN": {"cell_angstrom": [10.5, 10.5, 31.0], "elements": "O O O O O Si Si O Si Si Si Si O O O O O O Si O O O Si O Si Si O Si Si O O O O O O Si O O O O Si O O O O Si Si Si O O O Si Si Si O O O O O O O Si O O O Si O O Si Si O O Hf O O O Hf Hf O O O O Hf O O Hf O O Hf O Hf O O O Hf O O O O O Hf Hf O O O O O O O Hf O O O O O O O Hf Hf Hf Hf O O O O O Hf O O Hf Hf O O Hf Hf O O Hf Hf O Hf Hf O O O Nb Nb O La O O La O La O O O O O O O La Nb La O O Nb O O O Nb O O O Nb O O La O O", "tags": "000111011101001011000011101100111010001100010100101011000010011110001111122112112121112111222211122221122222211211121122211122222212112112111221111111111111111111111111111111111111", "positions_angstrom": [[0.65, 7.372, 8.586], [7.923, 1.244, 8.815], [8.606, 9.774, 5.802], [0.798, 4.924, 9.969], [3.515, 8.701, 14.948], [7.912, 6.59, 9.934], [7.054, 9.508, 6.244], [6.613, 6.634, 10.862], [8.178, 2.797, 9.151], [4.03, 4.007, 12.269], [3.577, 5.791, 7.177], [3.061, 8.207, 11.347], [9.646, 9.429, 8.109], [1.666, 3.479, 5.25], [8.909, 7.846, 10.105], [0.365, 2.667, 7.348], [0.95, 5.699, 13.998], [2.246, 8.338, 12.75], [6.63, 6.561, 6.98], [2.725, 1.775, 6.871], [2.504, 6.864, 6.578], [7.392, 6.573, 8.424], [2.498, 9.459, 13.914], [1.438, 1.092, 11.457], [6.198, 2.07, 11.049], [6.426, 0.661, 8.552], [5.741, 0.835, 10.039], [9.991, 4.328, 10.658], [10.016, 9.482, 6.541], [9.395, 3.806, 5.477], [9.563, 2.93, 9.972], [8.749, 5.302, 10.37], [5.418, 6.525, 15.851], [0.58, 0.2, 6.358], [4.981, 2.766, 11.843], [1.262, 1.297, 7.361], [8.175, 3.65, 7.79], [7.003, 2.709, 5.551], [6.908, 3.197, 10.107], [3.077, 4.286, 10.99], [0.353, 3.848, 6.201], [1.536, 0.612, 8.79], [5.041, 6.431, 7.268], [1.013, 9.967, 14.28], [3.737, 4.37, 6.431], [5.641, 6.793, 12.109], [5.783, 1.675, 5.86], [3.136, 2.977, 5.866], [7.302, 1.608, 12.161], [4.432, 2.27, 5.133], [6.346, 1.517, 14.75], [7.929, 3.869, 6.204], [2.322, 5.387, 10.09], [1.58, 0.009, 10.303], [6.676, 9.743, 7.817], [6.801, 7.912, 6.075], [5.627, 1.62, 7.494], [6.175, 0.134, 5.418], [4.84, 5.423, 12.534], [0.434, 5.36, 6.818], [0.163, 8.031, 6.125], [10.163, 8.483, 9.307], [0.39, 9.383, 10.415], [3.203, 3.698, 13.615], [5.886, 9.292, 16.069], [0.928, 6.899, 7.031], [2.892, 5.455, 8.608], [7.207, 5.324, 6.093], [7.317, 0.849, 13.598], [10.109, 4.861, 13.73], [2.478, 6.854, 10.722], [10.259, 4.135, 12.236], [10.04, 2.193, 20.292], [1.335, -0.208, 23.654], [10.079, 7.897, 25.664], [6.572, 6.161, 21.954], [6.574, 7.512, 20.414], [3.082, 1.209, 24.138], [1.349, 6.149, 20.14], [10.15, 0.944, 21.961], [6.583, -0.161, 25.609], [1.408, 0.814, 19.882], [10.08, 6.457, 24.141], [8.323, 8.531, 20.165], [1.338, 3.316, 20.079], [8.314, 4.686, 21.553], [4.83, 7.572, 23.85], [1.232, 8.586, 19.667], [1.333, 10.083, 21.495], [4.775, 0.752, 19.922], [4.831, 9.045, 25.239], [8.342, 5.044, 23.655], [3.081, -0.16, 25.61], [8.328, 7.57, 23.853], [3.119, 2.245, 20.308], [3.079, 0.946, 21.966], [8.294, 6.031, 19.938], [6.577, 7.898, 25.667], [4.831, 2.323, 23.847], [6.583, 5.088, 25.61], [4.832, 3.795, 25.238], [1.336, 4.724, 21.557], [6.559, 8.939, 21.875], [10.084, 5.088, 25.614], [3.082, 5.09, 25.612], [3.082, 7.9, 25.665], [8.342, -0.208, 23.655], [1.334, 5.042, 23.655], [10.084, -0.162, 25.612], [10.076, 7.406, 20.396], [8.366, 3.347, 19.956], [8.332, 2.321, 23.852], [3.177, 6.195, 21.966], [10.188, 8.919, 21.754], [10.0, 6.158, 21.989], [1.331, 7.57, 23.854], [2.969, 8.898, 21.64], [3.046, 7.37, 20.28], [3.08, 6.46, 24.139], [6.579, 6.459, 24.141], [1.332, 9.045, 25.24], [4.777, 6.053, 19.895], [4.841, 3.318, 19.949], [9.091, 4.596, 17.343], [4.836, -0.204, 23.654], [10.083, 2.648, 25.662], [8.332, 9.044, 25.24], [6.58, 2.649, 25.663], [1.334, 2.32, 23.85], [1.334, 3.794, 25.239], [8.331, 10.035, 21.56], [3.084, 2.648, 25.664], [6.504, 7.437, 18.31], [4.863, 4.723, 21.509], [6.581, 1.211, 24.139], [10.059, 3.643, 21.804], [6.592, 3.624, 21.712], [8.335, 3.794, 25.239], [4.831, 10.069, 21.579], [6.527, 0.944, 21.915], [6.65, 2.16, 20.087], [10.083, 1.207, 24.138], [4.833, 5.045, 23.653], [3.124, 3.666, 21.8], [10.015, 3.52, 14.632], [0.757, 8.494, 17.605], [8.196, 6.01, 17.928], [2.129, 9.962, 17.549], [1.388, 1.992, 13.521], [8.819, 5.852, 13.818], [3.758, 4.946, 16.968], [5.181, 2.944, 16.646], [8.359, 0.835, 20.071], [9.589, 8.864, 14.734], [8.786, 0.6, 14.258], [4.612, 7.974, 11.75], [8.164, 6.965, 16.159], [2.918, 9.542, 10.455], [1.11, 7.572, 16.08], [1.074, 1.737, 15.944], [3.015, 2.178, 18.146], [4.653, 9.802, 17.953], [1.48, 1.274, 17.653], [8.914, 2.423, 16.312], [6.628, 1.951, 18.021], [9.895, 7.221, 18.293], [4.948, 6.209, 17.727], [6.488, 4.956, 17.885], [6.489, 7.12, 13.437], [10.246, 1.922, 18.198], [5.071, 10.265, 14.784], [6.922, 4.243, 15.186], [4.269, 0.835, 16.129], [10.007, 9.621, 16.89], [7.108, 6.013, 14.881], [3.506, 7.498, 18.118], [6.491, 9.953, 13.429], [2.867, 6.215, 14.969], [4.849, 8.62, 20.094], [3.414, 0.247, 13.545]]}, "run_times": ["melt and quench of 2 cells with the learned potential PET-MAD, 64 runs (180 atoms): 2,250 to 5,180 s each on 4 vCPUs (AMD EPYC, Intel Xeon).", "r²SCAN relaxation, 128 runs (180 atoms): 137 to 967 s each on 16 vCPUs (AMD EPYC, Intel Xeon).", "HSE06 single point, 4 runs (180 atoms): 591 to 1,078 s each on 16 vCPUs (AMD EPYC, Intel Xeon)."]}